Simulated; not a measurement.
{"formula": "Ag2AlF5", "space_group": "Cmcm", "property": "effective masses", "method": {"name": "r²SCAN without spin–orbit coupling or phonons, as the bare bands' conductivity masses, averaged over each edge's carriers at 300 K", "program": "The DFT code and BoltzTraP2 26.3.1"}, "notes": ["A carrier's mass is the harmonic mean over directions.", "The distance to the next band is the least at one k-point, among the states within 0.1 eV of the edge.", "Values are capped at 50 mₑ. A heavier mass is only rough, and the interpolation's noise can make it far too light.", "Coordinates of k are in the reciprocal axes of the conventional cell.", "The remaining notes are on the crystal's structure and ground state.", "r²SCAN puts Cu's and Ag's filled d levels too high, so such a compound's gap is typically 1 to 2 eV too narrow, and can close."], "caution": "Some of these results are doubtful; see the notes after them.", "values": {"electron_mass_mₑ": 0.66, "electron_masses_by_direction_mₑ": {"along b": 0.55, "along a": 0.66, "along c": 0.84}, "electron_density_of_states_mass_mₑ": 0.66, "effective_density_of_conduction_states_at_300_K_per_cm3": 1.4e+19, "conduction_bottom_at": "Γ", "distance_to_the_next_conduction_band_eV": 0.8, "hole_mass_mₑ": 4.4, "hole_masses_by_direction_mₑ": {"along c": 1.5, "along a": 31, "along b": "over 50"}, "hole_density_of_states_mass_mₑ": 12, "effective_density_of_valence_states_at_300_K_per_cm3": 1e+21, "valence_top_at": "zone-boundary point k = (0.5, 0.5, 0)", "distance_to_the_next_valence_band_eV": 0.16}, "structure": {"cell": {"a": 3.657, "b": 12.526, "c": 9.961}, "sites": [["Ag", "8f", 0, 0.1293, 0.102], ["Al", "4c", 0, 0.85, 0.25], ["F", "4c", 0, 0.344, 0.25], ["F", "8f", 0, 0.0509, 0.6224], ["F", "8f", 0, 0.2523, 0.6213]], "relaxed_in": "r²SCAN", "starting_structure": "a calculated one from the Alexandria database"}, "ground_state": {"method": "r²SCAN", "program": "dft", "energy_above_hull_meV_per_atom": 46, "magnetic_order": "none"}, "notes_on_the_results": {"notes": ["Holes, whose edge lies at the zone-boundary point k = (0.5, 0.5, 0): 1.54 mₑ along c, 31.1 along a and 1100 along b, with a harmonic mean of 4.41. Their density-of-states mass, with all bands and valleys, is 11.9 mₑ. At the edge's own wavevector, the next band lies 0.31 eV lower. Among the states within 0.1 eV of the edge, that vertical distance falls to about 0.16 eV.", "The gap of these bands, 1.95 eV, is well under HSE06's with spin–orbit coupling, 3.36, so their edges may be other states than the real ones, or have other shapes.", "The remaining notes are on the crystal's structure and ground state.", "The crystal lies 46 meV per atom above another structure of this formula, one from Alexandria in space group Immm."], "on_the_method": {"known_error": "We have no test on bands as narrow as its holes', whose masses depend strongly on the functional, and whose real carriers often hop as small polarons."}}, "run_times": {"this_property": ["r²SCAN single point with band energies, 5 runs (16 atoms, 40 k-points): from 7 s (bands at 66 k-points) to 15 s (bands at 320 k-points) on 16 vCPUs (AMD EPYC), summing to 61 s.", "r²SCAN single point with band energies (16 atoms, 40 k-points, bands at 1 k-point): 10 s on 4 vCPUs (AMD EPYC).", "BoltzTraP2, band interpolation and Boltzmann transport (16 atoms, 8 bands, 572 irreducible k-points): 7 s on 4 vCPUs (AMD EPYC).", "Together these used 17 vCPU-minutes."]}}